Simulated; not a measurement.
{"formula": "NbNi7As2", "space_group": "I4/mmm", "property": "magnetic ground state among collinear orders", "method": {"name": "r²SCAN", "program": "dft", "known_error": "On metals of V to Ni other than oxides and halides in our tests, it told rightly whether a magnet has a net moment or is an antiferromagnet in 82 of 96, made strong magnets' net moments 14% too large on average, and gave moments to 13 of 22 that have no magnetic order. Its competing phases and elements may have used any of our builds. Put on one zero, their energies agreed within 0.13 meV per atom in nine of ten, but about one magnetic run in fifty ended in another state."}, "notes": ["The moments are spins alone, and a site's is that within a sphere whose radius is about 0.4 of its atom's shortest bond.", "A label such as Ni1 counts that element's sites, in the structure's order.", "The polarisation is averaged over about 0.1 eV.", "Moments that are too large can reverse the polarisation's sign, as they do in iron.", "In our tests r²SCAN made most magnetic metals' net moments too large, a few by over half. A weak moment can be several times too large, and even a large one may not be real."], "caution": "Some of these results are doubtful; see the notes after them.", "structure": {"cell": {"a": 3.673, "c": 19.015}, "sites": [["Nb", "2a", 0, 0, 0], ["Ni", "2b", 0, 0, 0.5], ["Ni", "4d", 0, 0.5, 0.25], ["Ni", "8g", 0, 0.5, 0.0945], ["As", "4e", 0, 0, 0.3263]], "relaxed_in": "r²SCAN", "starting_structure": "a calculated one from the Alexandria database"}, "values": {"magnetic_order": "ferromagnetic", "kind_of_order_is_decided_in_this_method": true, "net_moment_μB_per_formula_unit": 1.01, "magnetisation_T": 0.092, "site_moments_μB": {"Nb": 0.07, "Ni1": -0.04, "Ni2": 0.33, "Ni3": 0.07}, "spin_polarisation_at_fermi_level_percent": 28, "list_of_orders": [{"order": "parallel spins", "energy_meV_per_magnetic_atom": 0}, {"order": "spins opposed in all of the Ni2–Ni2 pairs at 9.51 Å", "energy_meV_per_magnetic_atom": 3.8}, {"order": "no moments", "energy_meV_per_magnetic_atom": 13.9}]}, "ground_state": {"method": "r²SCAN", "program": "dft", "energy_above_hull_meV_per_atom": 54}, "notes_on_the_results": {"notes": ["By their coarse meshes of k-points, the list's energies can be several meV off.", "DFT often gives a metal weak moments that the real one lacks, so this one's may not be real.", "This is the lowest state found from ten collinear starts. The list's distances and energies, per magnetic atom, are from rougher runs with fewer k-points, on the structure relaxed from parallel spins. With the two compared states relaxed and with the full k-points, the best other state lies 4.5 meV per magnetic atom higher. The atoms that count as magnetic here are 2/7 of the Ni."]}}